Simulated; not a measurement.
{"film": "amorphous Ga–Zn oxide (Ga:Zn = 1:1)", "defect": "one added H", "series": "Added H atoms in amorphous Ga–Zn oxide (Ga:Zn = 1:1), from site to site", "method": "Plane-wave PAW DFT in our DFT code, at the one k-point (¼, ¼, ¼) and at the film's own fixed lattice. r²SCAN found the structures, with the middle of a smooth cutoff at 330 eV in the searches and then at 540 eV. HSE06, DD-PBE0 and HISS are single points at those structures, at 510 eV. DD-PBE0 has 1/ε∞ = 0.306 of exact exchange, by the film's calculated ε∞, and HISS is a double range-separated hybrid. An even number of electrons was relaxed without spin, and then tested for a lower magnetic state in r²SCAN, but in the hybrids only at saddles with a narrow gap. \"HSE06, relaxed\" is no single point, but has each structure converged again in HSE06. At each charge DFT relaxed starting structures about the site, and for a full shell that stayed there a learned potential proposed more. The lowest form at the site was taken, which needn't be the lowest in the cell. Where hops were searched, it then settled, step by step, into any lower minimum that it reaches with its electrons kept, either over less than 0.2 eV or, if that minimum is no hop away, by a way no higher than its lowest hop. Values are for the settled form unless they say otherwise. H was searched throughout one sphere, of radius 3.5 Å about an O, so its forms lie at different places. At +1 it's a hydroxyl. At −1 it was searched as H⁻ on metal, and separately as a hydroxyl beside two electrons that metals trap within 4.2 Å of the H, and a level takes the lower of those in each method unless it says otherwise. That second search mostly began by drawing two metals together as the O between them made way. It had no learned potential, hops or settling, so how fast its form arises is unknown, and charge 0 wasn't started from it. A formation energy has the Fermi level at the conduction edge, counts O from ½O₂ and H from ½H₂ at rest, and has Kumagai and Oba's correction for a charge's images. A level (q/q′) is the Fermi level at which those charges tie. Levels are counted from the same method's conduction edge in the perfect cell, with its atoms at rest, so a negative one is in the gap and a positive one in the band. That edge is at Γ, from a 2×2×2 mesh. Electrons that spread over more than a quarter of the atoms are the band's, and give no value. Atoms' shares and charges, lengths and harmonic wavenumbers are r²SCAN's. A free energy adds the ideal gas and three modes for each atom that comes or goes, and no other change in the film's vibrations or edges. To see whether the glass itself had relaxed, each full shell's form was undone, with any missing O put back in the best of up to 25 holes. A form one hop away wasn't, and may include such a gain. It's the end of one of the lowest few hops, and others may end lower. In, Ga and Zn count as bonded to O within 2.65, 2.35 and 2.5 Å, and to H within 2.45, 2.2 and 2.25. A bond to O is broken or made if it passes that by 0.15 Å on both sides. Coordinates are in Å from the O, the vacant site, the H or the middle of two H.", "film's_making": "The film is modelled by 8 cubic, periodic and stoichiometric cells of 162 atoms, with no surface and no hydrogen of their own. A learned potential cooled each from a melt, at 10 K/ps from 1,900 to 700 K, at no pressure. r²SCAN relaxed the cells to zero pressure, though a cube keeps a shear stress of about 1 GPa, and aged them: it put a vacancy (neutral, and +2) or a proton at each O, or a hydride beside each metal atom, relaxed, undid that and relaxed again, and kept any form that was over 0.04 eV lower with no O–O or metal–metal bond. A wider search can still find lower ones. A sputtered or ALD film isn't made so, and its structure may differ.", "known_errors": "At 34 sites r²SCAN's search was repeated with twice the effort and another seed. Of their 60 forms, 49 kept their energy within 0.05 eV. Seven came out lower, by up to 0.4 eV (about 30% of r²SCAN's gap), and four higher, by up to 0.75. Forms in five compositions were relaxed again in cells eight times as large, in r²SCAN at the lower cutoff and with no new search. Some bare vacancies then gave their electrons to the band, and fell by 0.4 to 1.5 eV (30% of r²SCAN's gap or more), so the small cell can hold forms that a film wouldn't. They were all three neutral ones whose filled level lay within 0.3 eV of the conduction edge, three of 13 from there to 0.7, and seven of nine at +1 within 0.6, but none of 13 deeper forms. With electrons kept at the defect, 39 levels moved by 0.05 eV (root mean square; 4% of that gap), and 81 formation energies by 0.06, but 20 others, in which more than five atoms move over 0.5 Å, by 0.18 (15%). At the same structures, 16 r²SCAN levels differed in VASP by 0.04 eV, and 40 formation energies by 0.07 (root mean squares; 3 and 5% of the gap). From each method's conduction edge, 29 levels lay on average 0.57 eV higher in r²SCAN than in the RPA with G₀W₀'s edge, and 0.40 higher in HSE06 (19 and 14% of G₀W₀'s gap). DD-PBE0's and HISS's differed from the RPA's by 2 and 5% of it (root mean squares), though their gaps are 17% wider. Those tests were made before the hydroxyl was searched at −1. With about twice the starts its energy stayed within 0.05 eV at 17 of 24 sites, fell at six, by up to 0.3 eV (about 25% of r²SCAN's gap), and rose at one, by 0.4. A site then also starts from the whole cell's other minima, which lowered about one in eight, by a median of 0.3 eV and up to 1.2. Others may be missed by as much. In cells eight times as large, 20 forms with two electrons trapped beside one H were relaxed again too. Five of the nine whose filled level lay over r²SCAN's conduction edge or within 0.3 eV of it gave them to the band, but none of 11 deeper ones. With their electrons kept, their levels moved by 0.05 eV (root mean square; 3% of r²SCAN's gap). With the hydroxyl, 13 r²SCAN levels differed in VASP by 0.02 eV (2% of the gap), and 11 lay on average 0.57 eV over the RPA's, HSE06's 0.36 over, DD-PBE0's 0.04 under and HISS's 0.06 over (19, 12, 1 and 2% of G₀W₀'s gap). The correction for images puts its whole charge at the H, which by a model of two point charges lowers its level by about 0.02 eV.", "lab_check": "We found no measured thermodynamic level or formation energy of this defect in an amorphous film, so those and their trends with composition are unchecked. r²SCAN and HSE06 make H a shallow donor in crystalline ZnO, In₂O₃ and β-Ga₂O₃, as H or muonium is observed to be, while DD-PBE0 and HISS put its (+1/−1) level 0.3 eV under β-Ga₂O₃'s conduction edge. In dense amorphous InGaZnO₄ each method makes the lowest H⁺ stabler than the lowest H⁻ up to the conduction edge, in all eight cells, and in HSE06 no neutral atom was stable at any of 58 sites, as measured carriers and muons imply. A hydroxyl beside two trapped electrons, which was searched after that check, is stabler than the cell's lowest H⁺ at the edge in one of them in DD-PBE0 and HISS, and in none in r²SCAN or HSE06. With no bar set, H⁻'s filled level there (at the 50 or so sites where it stood out from the valence band) was on average 27% shallower in HSE06 than a measured state that grows with H but may be OH's, and 3 to 6% deeper in HISS and DD-PBE0. Five of hydrogen's harmonic wavenumbers in crystalline ZnO and In₂O₃ were 5.3% from measured ones in r²SCAN (root mean square, with the stretches' anharmonicity taken out), which just misses our bar of 5%. HSE06's gap of amorphous InGaZnO₄ is 21% under measured ones, and DD-PBE0's and HISS's are 8 to 9% over.", "cell": {"atoms": "Ga36 Zn36 O90", "side_Å": 12.65, "film's_density_g/cm³": 5.17}, "site": "cell 8, site 138, an O that was chosen at random, apart from its cell's others", "cell's_gap_eV": {"r²SCAN": 1.34, "HSE06": 2.56, "DD-PBE0": 3.82, "HISS": 3.46, "HSE06, relaxed": 2.6}, "calculated_static_permittivity_in_the_correction": 10.8, "charges": [{"charge": "+1", "starting_structures": "54, of which 4 went to another place or bonding", "hydrogen_is": "a hydroxyl", "hydrogen": [{"nearest_O_Å": 0.979, "next_O_Å": 1.9, "between_those_O_Å": 2.86, "nearest_O's_metals": "Zn at 1.96 Å (4 O), Zn at 2.04 Å (4 O), Zn at 2.12 Å (4 O)", "Bader_charge_e": 0.6}], "from_the_chosen_site_Å": 3.47, "film's_change": {"furthest_move": "Ga by 0.99 Å", "move_over_0.5_Å": "1 Ga and 1 O", "bonds_broken": "2 Ga–O and 1 Zn–O", "bonds_made": "1 Ga–O"}, "atoms_within_3.5_Å_xyz": "H 0.00 0.00 0.00; O 0.77 0.20 0.57; O -1.21 -0.74 -1.26; Zn 0.04 0.67 2.33; Zn 1.68 -1.71 0.44; Zn 2.34 1.13 -0.34; Ga 0.19 -1.07 -2.48; Zn -2.34 0.91 -1.12; O 1.48 -1.95 -1.54; O -2.77 0.93 0.73; O 0.23 -2.80 1.13; O -1.38 -0.58 2.73; O 1.43 2.45 -1.33; Ga -0.11 3.21 -0.79; Ga -2.31 -2.23 -1.04; O -1.44 2.48 -1.89; Ga -2.91 -0.61 1.76", "H's_wavenumbers_cm⁻¹": [3467, 1061, 819], "formation_energy_eV": {"r²SCAN": -0.7, "HSE06": -0.5, "DD-PBE0": -0.05, "HISS": -0.34, "HSE06, relaxed": -0.48}, "of_which_the_images'_correction_in_r²SCAN_eV": 0.12, "to_add_for_a_free_energy_eV": {"for its H, against 0.05 bar of H₂": {"100 °C": 0.45}}}, {"charge": "0", "searched_without": "any start from the hydroxyl beside trapped electrons, which with one electron may be a form too, and the lowest", "starting_structures": "2, of which 1 trapped their charge elsewhere in the film and 1 gave electrons to the conduction band", "no_form": "r²SCAN found none here, and the hybrids weren't tried."}, {"charge": "−1", "searched_as": "H⁻ on metal", "starting_structures": "45, of which 11 went to another place or bonding and 2 gave electrons to the conduction band", "hydrogen_is": "H on metal", "hydrogen": [{"nearest_O_Å": 2.433, "its_metals": "Zn at 1.60 Å (3 O), Zn at 1.82 Å (4 O)", "Bader_charge_e": -0.41}], "from_the_chosen_site_Å": 3.22, "film's_change": {"furthest_move": "O by 1.18 Å", "move_over_0.5_Å": "2 O and 1 Zn", "bonds_broken": "2 Zn–O", "bonds_made": "1 Ga–O and 2 Zn–O"}, "atoms_within_3.5_Å_xyz": "H 0.00 0.00 0.00; Zn -0.78 -0.21 1.37; Zn 0.40 1.75 0.24; O 1.61 1.35 -1.23; O -1.56 1.71 1.34; O -1.16 -1.82 -1.63; Ga -2.01 -0.23 -2.02; O 0.51 -0.28 2.94; O -1.92 -1.73 1.63; O -1.14 1.29 -2.61; O 1.71 2.13 1.60; Zn -1.66 -2.74 0.05; O 1.64 -2.58 0.97; Zn 3.05 0.21 -1.17; Ga 0.71 1.62 -2.77; O -3.31 0.00 -0.71; Zn 0.53 -2.20 -2.56; O -0.44 3.39 -0.50", "H's_wavenumbers_cm⁻¹": [1687, 990, 490], "highest_filled_Kohn–Sham_level_with_over_8%_on_H,_where_near_or_over_the_valence_edge_eV": {"r²SCAN": -1.25, "HSE06": -2.35, "DD-PBE0": -3.58, "HISS": -3.13, "HSE06, relaxed": -2.29}, "formation_energy_eV": {"r²SCAN": 0.73, "HSE06": 0.52, "DD-PBE0": -0.05, "HISS": 0.07, "HSE06, relaxed": 0.5}, "of_which_the_images'_correction_in_r²SCAN_eV": 0.09, "to_add_for_a_free_energy_eV": {"for its H, against 0.05 bar of H₂": {"100 °C": 0.31}}}, {"charge": "−1", "searched_as": "a hydroxyl beside two trapped electrons", "starting_structures": "86, of which 19 gave electrons to the conduction band, 16 went to another place or bonding and 2 trapped their charge elsewhere in the film", "hydrogen_is": "a hydroxyl", "hydrogen": [{"nearest_O_Å": 0.992, "next_O_Å": 1.64, "between_those_O_Å": 2.61, "nearest_O's_metals": "Zn at 1.99 Å (4 O), Zn at 2.01 Å (4 O), Zn at 2.18 Å (3 O)", "Bader_charge_e": 0.61}], "trapped_electrons": {"of_the_highest_filled_level": "Ga with 3 O has 20% (and gains 0.77 e), Zn with 3 O has 15% (and gains 0.34 e), Zn with 4 O has 7% (and gains 0.09 e)", "closest_of_those_metals": "Ga–Zn at 2.52 Å, against 3.12 in the perfect film"}, "from_the_chosen_site_Å": 3.34, "film's_change": {"furthest_move": "O by 1.89 Å", "move_over_0.5_Å": "2 O and 3 Zn", "bonds_broken": "1 Ga–O and 2 Zn–O", "bonds_made": "2 Zn–O"}, "atoms_within_3.5_Å_xyz": "H 0.00 0.00 0.00; O 0.47 0.54 0.69; O -1.10 -0.86 -0.87; Zn -1.04 0.43 1.98; Zn 2.21 1.01 -0.53; Zn 0.22 2.53 0.58; Zn 0.27 -1.54 -2.13; Ga -2.26 0.40 -1.55; O 2.32 -0.92 -1.37; O 1.39 -2.02 1.46; Zn -1.92 -2.08 0.45; Ga 0.59 2.15 -2.08; O -1.39 1.92 -2.11; O -2.15 -1.11 2.09; Ga 2.33 -2.34 -0.08; O -1.71 2.30 1.73; O 0.86 -3.12 -1.32", "H's_wavenumbers_cm⁻¹": [3158, 1144, 950], "trapped_electrons'_Kohn–Sham_level_eV": {"r²SCAN": -0.66, "HSE06": -1.41, "DD-PBE0": -2.53, "HISS": -2.01, "HSE06, relaxed": -1.4}, "formation_energy_eV": {"r²SCAN": 0.84, "HSE06": 0.6, "DD-PBE0": 0.11, "HISS": 0.34, "HSE06, relaxed": 0.58}, "of_which_the_images'_correction_in_r²SCAN_eV": 0.1, "to_add_for_a_free_energy_eV": {"for its H, against 0.05 bar of H₂": {"100 °C": 0.44}}, "relaxed_at_+1,_in_r²SCAN_at_the_lower_cutoff": {"over_the_form_given_at_+1_eV": 0.61, "film's_furthest_atom_from_its_first_place_Å": 1.28}}], "level_(+1/−1)_from_the_conduction_edge_eV": {"r²SCAN": 0.72, "HSE06": 0.51, "DD-PBE0": 0.0, "HISS": 0.21, "HSE06, relaxed": 0.49}, "that_level_with_each_form_at_−1_eV": {"searched as H⁻ on metal": {"r²SCAN": 0.72, "HSE06": 0.51, "DD-PBE0": 0.0, "HISS": 0.21, "HSE06, relaxed": 0.49}, "searched as a hydroxyl beside two trapped electrons": {"r²SCAN": 0.77, "HSE06": 0.55, "DD-PBE0": 0.08, "HISS": 0.34, "HSE06, relaxed": 0.53}}, "stable_charge_at_the_conduction_edge,_before_any_hop": {"r²SCAN": "+1", "HSE06": "+1", "DD-PBE0": "+1", "HISS": "+1", "HSE06, relaxed": "+1"}, "those_methods_agree_on_it": true, "notes": ["At charge +1, the film doesn't go back once the defect is undone, but in r²SCAN stays 0.09 eV over where it began."], "note_on_the_runs": "A run of rough relaxations has up to four, with the time of all and the steps of the longest.", "run_times": ["rough r²SCAN relaxations of a search, in our DFT code, 55 runs (162 to 163 atoms): 56 to 1,896 s each on 4 vCPUs (AMD EPYC, Intel Xeon).", "relaxations with a learned potential, and not DFT, 2 runs (163 atoms): 7 to 8 s each on one shared H100.", "r²SCAN relaxation and single point, in our DFT code, 7 runs (162 to 163 atoms): 183 to 667 s each on 8 vCPUs (AMD EPYC, Intel Xeon).", "single points in HSE06, DD-PBE0, HISS, with the search for lower states, in our DFT code, 4 runs (162 to 163 atoms): 39 to 45 s each on one H100.", "HSE06 relaxation and single point, in our DFT code, 4 runs (162 to 163 atoms): 21 to 38 s each on one H100.", "r²SCAN force constants by finite differences, in our DFT code, 3 runs (163 atoms): 211 to 2,148 s each on 8 vCPUs (Intel Xeon).", "the molecule H₂ in each method, in our DFT code (2 atoms): 50 s on one H200.", "single points in r²SCAN, HSE06, DD-PBE0, HISS, with the search for lower states, in our DFT code (162 atoms): 129 s on one H100.", "single points in HSE06, with the search for lower states, in our DFT code (162 atoms): 43 s on one H100."]}